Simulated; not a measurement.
{"formula": "Pr2Zn6Ge3", "space_group": "P-62m", "property": "Bader charges", "method": {"name": "r²SCAN, with Bader's analysis of the density", "program": "our DFT code", "known_error": "In our tests on ten compounds of lanthanides with 4f in the core, our DFT code's charge on the lanthanide was 0.03 to 0.08 e higher than VASP's, and no other element's differed by more."}, "notes": ["Sites are numbered by element in the order of the structure's list, and are given only where an element's atoms differ by 0.05 e or more.", "A Bader charge is not an oxidation state: in a salt it's usually smaller, and in an alloy it also counts how the atoms share the space.", "Our own script averages the atoms' charges, and gives any maximum of the density on a bond between two like atoms of a non-metal or metalloid to those atoms.", "Electrons between the atoms, as in an electride, count as an atom's unless the density has a maximum there.", "The remaining notes are on the crystal's structure and ground state.", "Pr is calculated as trivalent, with its 4f electrons held in the core, so their moment and levels are left out. Its PAW file is pslibrary's, regenerated with an added f projector that was set by agreement with VASP."], "values": {"mean_charges_e": {"Pr": 1.46, "Zn": 0.03, "Ge": -1.03}, "charges_of_unlike_sites_e": {"Zn1": -0.07, "Zn2": 0.12}, "mean_basin_volumes_Å3": {"Pr": 21.3, "Zn": 16.0, "Ge": 22.6}}, "structure": {"cell": {"a": 7.621, "c": 4.105}, "sites": [["Pr", "2c", "1/3", "2/3", 0], ["Zn", "3f", 0.1878, 0, 0], ["Zn", "3g", 0.7102, 0, 0.5], ["Ge", "3g", 0.3784, 0, 0.5]], "relaxed_in": "r²SCAN", "starting_structure": "a measured one from the Crystallography Open Database"}, "ground_state": {"method": "r²SCAN", "program": "our DFT code", "energy_above_hull_meV_per_atom": 0, "magnetic_order_without_4f_moments": "none"}, "run_times": {"this_property": ["Our DFT code, r²SCAN single point with Bader charges (11 atoms, 588 k-points): 47 s on 4 vCPUs (AMD EPYC)."]}}